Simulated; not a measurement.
{"subject": "Segregation of Cu to the coincidence interface of Mo(110) with Ti(0001)", "series": ["Guests at the coincidence interface of Mo(110) with Ti(0001), in which the guest changes", "Cu at the interfaces of Mo (bcc), in which the other material or the faces that meet changes"], "method": "Plane-wave PAW r²SCAN, at a cutoff of 450 eV, with no spin–orbit coupling, zero-point energy or entropy. The periodic cell has 146 sites and one guest for every 1.05 nm² of the interface, 7.7 Å from its images. Its size is fixed, and its second interface, whose atoms are held, is 13.4 Å away across the Mo. The learned potential PET-MAD proposed forms at the interface from 45 starts. r²SCAN relaxed 7 of those forms, mostly the likeliest to be lowest. The perfect crystal, in a cell of 128 sites, was searched likewise. The starts had the guest both on sites and in holes, and an atom that it replaces goes to the perfect crystal. A guest beside a vacancy wasn't tried, and a large one may lie lower there. Nor was it tried on the sites of the Ti or inside that, where it may lie lower. Relaxations ran to 0.015 eV/Å, looser than the program's default, on 3 k-points with a Gaussian smearing of 0.25 eV. Each energy is a single point on 24 k-points, at a smearing of 0.15 eV, with a search for lower electronic states, extrapolated to no smearing. In those the program solves a few k-points and interpolates to the rest, which isn't its default, and the search's trials take a coarser mesh. The other cells' meshes are about as dense. The other methods are such single points on r²SCAN's lowest structures, scaled to their own volume of Mo: PBEsol (360 eV, lengths × 0.9932) and RPBE (360 eV, lengths × 1.008). Neighbours are an element's atoms up to 1.25 times as far as its nearest. A Bader charge is left out where the program warned that the basins are ill-defined. A segregation energy is a form's energy less that of the guest's lowest form in the perfect crystal, so a negative one means that the interface binds it. Whether the guest would dissolve or precipitate isn't tested.", "known_errors": "In our tests on 6 cases at interfaces, twice the area moved the lowest segregation energy by 0.04 eV on average (8% of the mean size, and at most 0.11 eV), and the change in the work of separation by 0.07 eV on average (8% of the mean size, and at most 0.18 eV). Harder searches on other potentials found a form over 0.05 eV lower, in the bulk or at the interface, in none of 20 random cases, and on the faces in 4 of 20. None of those tests had a compound wire or SiO2. ", "lab_check": "Too few measurements could be compared to pass or fail our segregation energies at interfaces. Against the only one, a loosely measured enthalpy at Al's interface with Al₂O₃, r²SCAN bound the guest too weakly, by 57% of the measured size.", "clean_interface": {"method": "r²SCAN", "surface_cells_of_wire_and_partner": [15, 14], "angle_between_their_shortest_lattice_vectors_deg": 0.4, "wire_strain_percent": 0, "partner_principal_strains_percent": [1.4, -0.6], "wire_thickness_A": 13.4, "partner_thickness_A": 9.2, "wire_atoms_in_a_full_layer": 15, "wire_atoms_added_at_the_interface": 0, "wires_outer_layers": [{"atoms": 15, "spacing_from_the_partners_first_layer_A": 2.27}], "pairs_across_the_interface": {"Mo-Ti": {"shortest_A": 2.65, "within_3.77_A": {"pairs_per_nm2": 53.2, "mean_A": 3.0}}}, "work_of_separation_J_m2": 4.78, "work_of_parting_one_layer_within_the_wire_J_m2": 5.77, "partner": "Every layer of it has distorted, by 0.18 to 0.34 Å.", "found_by": "learned potentials' searches over translations and the number of the wire's atoms, with the lowest forms relaxed in r²SCAN. The orientation and termination were chosen, and the interface was kept sharp."}, "doubts": ["Some of these results are doubtful; see the notes after them."], "in_the_perfect_crystal": [{"form": "in place of Mo", "r²SCAN": {"site_without_the_guest": {"neighbours": "14 Mo at a mean 2.91 Å", "Voronoi_volume_A3": 15.6}, "guest_to_neighbours_A": {"Mo": [2.74, 2.75, 2.75, 2.75, 2.75, 2.75, 2.75, 2.75, 3.1, 3.1, 3.1, 3.1, 3.1, 3.1]}, "guest_Voronoi_volume_A3": 15.7, "largest_move_of_the_host_A": 0.05, "guest_Bader_charge_e": -0.36, "guest_Hirshfeld_moment_muB": 0.0}, "PBEsol": {"guest_Hirshfeld_moment_muB": 0.0}, "RPBE": {"guest_Hirshfeld_moment_muB": 0.0}}], "at_the_interface": [{"form": "interstitial, 1.0 Å from the plane, towards the Ti", "such_places_per_nm2": 0.95, "r²SCAN": {"nearest_site_of_the_clean_cell_A": 1.56, "guest_to_neighbours_A": {"Ti": [2.53, 2.55, 2.56, 2.71, 2.71, 3.12], "Mo": [2.66, 2.71, 2.99, 3.1]}, "guest_Voronoi_volume_A3": 15.3, "largest_move_of_the_host_A": 1.02, "guest_Hirshfeld_moment_muB": 0.04, "segregation_energy_eV": -1.48}, "PBEsol": {"guest_Hirshfeld_moment_muB": 0.0}, "RPBE": {"guest_Hirshfeld_moment_muB": 0.0}}, {"form": "in place of Mo, 1.2 Å from the plane", "such_places_per_nm2": 0.95, "r²SCAN": {"site_without_the_guest": {"neighbours": "10 Mo at a mean 2.89 Å and 3 Ti at a mean 2.89 Å", "Voronoi_volume_A3": 15.9}, "guest_to_neighbours_A": {"Ti": [2.68, 2.91, 2.93], "Mo": [2.69, 2.7, 2.72, 2.72, 2.76, 2.77, 3.07, 3.07, 3.08, 3.18]}, "guest_Voronoi_volume_A3": 15.7, "largest_move_of_the_host_A": 0.1, "guest_Hirshfeld_moment_muB": 0.0, "segregation_energy_eV": -0.4}}, {"form": "in place of Mo, 1.2 Å from the plane", "such_places_per_nm2": 0.95, "r²SCAN": {"site_without_the_guest": {"neighbours": "10 Mo at a mean 2.89 Å and 3 Ti at a mean 2.89 Å", "Voronoi_volume_A3": 15.9}, "guest_to_neighbours_A": {"Mo": [2.69, 2.7, 2.72, 2.73, 2.75, 2.77, 3.07, 3.07, 3.07, 3.18], "Ti": [2.69, 2.92, 2.93]}, "guest_Voronoi_volume_A3": 15.7, "largest_move_of_the_host_A": 0.09, "guest_Hirshfeld_moment_muB": 0.0, "segregation_energy_eV": -0.4}}, {"form": "in place of Mo, 1.2 Å from the plane", "such_places_per_nm2": 0.95, "r²SCAN": {"site_without_the_guest": {"neighbours": "10 Mo at a mean 2.89 Å and 3 Ti at a mean 2.87 Å", "Voronoi_volume_A3": 15.7}, "guest_to_neighbours_A": {"Ti": [2.67, 2.88, 2.98], "Mo": [2.68, 2.69, 2.71, 2.73, 2.74, 2.78, 3.04, 3.05, 3.07, 3.18]}, "guest_Voronoi_volume_A3": 15.6, "largest_move_of_the_host_A": 0.14, "guest_Hirshfeld_moment_muB": 0.0, "segregation_energy_eV": -0.4}}, {"form": "in place of Mo, 1.1 Å from the plane", "such_places_per_nm2": 0.95, "r²SCAN": {"site_without_the_guest": {"neighbours": "10 Mo at a mean 2.90 Å and 3 Ti at a mean 2.92 Å", "Voronoi_volume_A3": 16.2}, "guest_to_neighbours_A": {"Mo": [2.7, 2.72, 2.72, 2.73, 2.76, 2.76, 3.06, 3.09, 3.09, 3.18], "Ti": [2.7, 2.86, 3.04]}, "guest_Voronoi_volume_A3": 15.9, "largest_move_of_the_host_A": 0.2, "guest_Hirshfeld_moment_muB": 0.0, "segregation_energy_eV": -0.35}}, {"form": "in place of Mo, 1.1 Å from the plane (the roomiest site)", "such_places_per_nm2": 0.95, "r²SCAN": {"site_without_the_guest": {"neighbours": "10 Mo at a mean 2.91 Å and 4 Ti at a mean 3.09 Å", "Voronoi_volume_A3": 16.4}, "guest_to_neighbours_A": {"Mo": [2.71, 2.72, 2.73, 2.73, 2.75, 2.75, 3.05, 3.06, 3.15, 3.15], "Ti": [2.74, 2.76]}, "guest_Voronoi_volume_A3": 16.1, "largest_move_of_the_host_A": 0.12, "guest_Hirshfeld_moment_muB": 0.0, "segregation_energy_eV": -0.34}}, {"form": "in place of Mo, 3.4 Å from the plane (the tightest site)", "such_places_per_nm2": 0.95, "r²SCAN": {"site_without_the_guest": {"neighbours": "14 Mo at a mean 2.90 Å", "Voronoi_volume_A3": 15.5}, "guest_to_neighbours_A": {"Mo": [2.71, 2.71, 2.74, 2.74, 2.74, 2.74, 2.75, 2.77, 3.07, 3.07, 3.08, 3.09, 3.09, 3.14]}, "guest_Voronoi_volume_A3": 15.5, "largest_move_of_the_host_A": 0.16, "guest_Hirshfeld_moment_muB": 0.0, "segregation_energy_eV": 0.19}}], "lowest_form": {"segregation_energy_eV": {"r²SCAN": -1.48, "PBEsol": -1.64, "RPBE": -1.23}, "agreement": "The methods agree on the sign. In r²SCAN, PBEsol and RPBE the interface binds the guest. They span 0.41 eV, or 25% of the largest."}, "cohesion": {"method": "The cell is parted between its two materials by 13 Å of vacuum, with a dipole correction, and relaxed. The change in the work of separation is the guest's energy on the faces less that in its lowest form at the interface (Rice and Wang's measure), so a positive one strengthens it and a negative one embrittles it. This is ideal brittle parting, with no plasticity, and it matters only as far as the guest gathers there. r²SCAN relaxed 5 of the potential's forms on the faces. The two materials stay joined at the cell's second interface.", "lab_check": "This sort missed its lab check, of the sign of a guest's effect on adhesion. With the guest in the lowest form that counted on either face, r²SCAN (in some cases r²SCAN+rVV10) had the right sign in 12 of 13 cases where it lowers a measured adhesion, and in 6 of 11 where it raises one (3 of 11 before we found values on oxides' faces unsound, and stopped counting them). With the guest kept on the wire's face those were 9 of 13 and 9 of 11. Most of the measurements are loose, and a bare face can be far more reactive than a real one.", "doubts": ["Some of these results are doubtful; see the notes after them."], "with_the_guest_on_the_face_of_the_wire": {"form": "in place of Mo, in the outermost plane of the face of Mo", "r²SCAN": {"site_without_the_guest": {"neighbours": "10 Mo at a mean 2.87 Å"}, "guest_to_neighbours_A": {"Mo": [2.65, 2.65, 2.78, 2.78, 2.78, 2.78, 3.01, 3.01, 3.11, 3.11]}, "largest_move_of_the_host_A": 0.07, "guest_Bader_charge_e": -0.44, "guest_Hirshfeld_moment_muB": 0.0, "change_in_work_function_eV": -0.03, "segregation_energy_eV": -0.87}, "PBEsol": {"guest_Hirshfeld_moment_muB": 0.0}, "RPBE": {"guest_Hirshfeld_moment_muB": 0.0}, "change_in_work_of_separation_eV_per_guest": {"r²SCAN": 0.61, "PBEsol": 0.82, "RPBE": 0.36}, "at_this_coverage": {"r²SCAN": {"J_m2": 0.09, "percent_of_the_clean_work": 1.9}}, "agreement": "The methods agree on the sign. In r²SCAN, PBEsol and RPBE it raises the work of separation of the interface. They span 0.46 eV, or 56% of the largest."}, "with_the_guest_on_the_face_of_the_other_material": {"form": "added, 1.7 Å beyond the outermost plane of the face of Ti", "r²SCAN": {"guest_to_neighbours_A": {"Ti": [2.45, 2.49, 2.79]}, "largest_move_of_the_host_A": 0.21, "guest_Hirshfeld_moment_muB": 0.2, "change_in_work_function_eV": -0.01, "segregation_energy_eV": -0.69}, "PBEsol": {"guest_Hirshfeld_moment_muB": 0.01}, "RPBE": {"guest_Hirshfeld_moment_muB": 0.08}, "change_in_work_of_separation_eV_per_guest": {"r²SCAN": 0.79, "PBEsol": 0.74, "RPBE": 0.21}, "at_this_coverage": {"r²SCAN": {"J_m2": 0.12, "percent_of_the_clean_work": 2.5}}, "agreement": "The methods agree on the sign. In r²SCAN, PBEsol and RPBE it raises the work of this parting, which isn't the easiest. They span 0.58 eV, or 73% of the largest."}, "notes_on_the_results": {"doubts": ["In r²SCAN and RPBE, on the faces, the cell without the guest is magnetic, which may be an artefact."]}}, "structure": {"about": "The lowest form at the interface, relaxed in r²SCAN, in Å, from the guest outwards. The interface is normal to z.", "cell": [[0.0, 7.718, 0.0], [-13.643, 0.0, 0.0], [-0.46, 0.285, 22.588]], "atoms": "Cu 0.00 0.00 0.00; Ti 0.89 -2.36 0.17; Ti -0.74 2.43 0.11; Ti -2.55 -0.16 0.10; Mo -0.79 -1.30 -2.18; Ti 1.05 0.48 2.45; Mo 1.02 1.33 -2.14; Ti 2.70 0.24 0.12; Mo -1.68 1.26 -2.13; Mo 1.91 -1.22 -2.11; Ti -0.94 -1.66 2.47; Ti -1.74 -2.77 0.00; Ti -1.88 1.12 2.46; Ti 1.90 2.86 0.13; Ti 2.19 -2.54 2.61; Ti -3.47 2.46 0.11; Ti 0.12 3.39 2.57; Mo -3.52 -1.29 -2.12; Mo 0.12 0.02 -4.35; Ti 3.68 -2.36 0.16; Mo 0.12 -3.85 -2.14; Mo 3.74 1.36 -2.10; Ti 3.12 2.34 2.53; Ti -3.76 -1.18 2.46; Ti 4.03 -0.41 2.48; Ti 0.65 -1.41 4.74; Ti -0.36 1.47 4.77; Mo -2.61 0.02 -4.33; Mo -4.43 1.27 -2.11; Mo -2.60 3.82 -2.13; Mo -0.78 2.59 -4.34; Ti -4.41 -2.63 0.12; Mo 1.04 -2.54 -4.34; Mo 2.83 -3.77 -2.09; Mo 2.85 0.03 -4.31; Mo 4.65 -1.21 -2.09; Ti -2.80 3.80 2.45; Ti -5.32 -0.02 0.16; Mo -1.70 -2.56 -4.35; Ti -2.27 -0.61 4.81; Ti 4.63 2.72 0.14; Mo 1.95 2.61 -4.34; Ti 5.52 0.10 0.16; Ti 2.72 0.65 4.79; Ti -4.74 1.51 2.48; Ti -1.34 -3.38 4.80; Mo -3.52 2.58 -4.32; Ti 1.75 3.42 4.82; Ti -3.25 2.12 4.80; Mo 3.76 -2.53 -4.30; Ti 3.74 -2.05 4.82; Ti 5.06 -3.14 2.49; Mo -4.43 -2.56 -4.32; Mo -0.78 -1.27 -6.55; Mo -6.25 -1.26 -2.10; Mo 1.05 1.31 -6.54; Ti -6.24 2.59 0.14; Ti 6.02 1.85 2.49; Mo -5.34 0.02 -4.31; Mo 4.67 2.61 -4.30; Mo -1.70 1.31 -6.55; Mo -5.34 -3.85 -2.11; Mo 6.48 1.33 -2.10; Ti 6.48 -2.50 0.14; Mo 1.96 -1.26 -6.55; Ti -4.22 -2.87 4.77; Mo 5.58 0.03 -4.30; Ti -5.19 -0.15 4.78; Mo 5.57 -3.80 -2.10; Ti 1.02 0.46 7.02; Ti -5.72 -3.53 2.47; Ti -6.69 -0.86 2.49; Ti 4.63 2.95 4.79; Ti 5.57 0.24 4.79; Ti -0.98 -1.50 7.14; Ti -1.95 1.24 7.14; Mo -3.52 -1.27 -6.55; Mo 0.13 -3.84 -6.55; Mo 3.78 1.31 -6.54; Ti 2.06 -2.47 7.03; Ti 0.00 3.39 7.11; Mo -4.42 1.31 -6.55; Mo -6.24 2.59 -4.31; Mo -2.60 -3.84 -6.55; Ti 3.08 2.32 7.10; Mo 2.87 -3.83 -6.54; Mo 4.69 -1.26 -6.53; Ti -3.85 -1.12 7.12; Mo 6.49 -2.54 -4.30; Ti -6.15 2.55 4.79; Ti 4.06 -0.49 7.12; Ti 6.54 -2.48 4.80; Ti -2.90 3.93 7.13; Ti -4.81 1.53 7.12; Mo 0.14 0.02 -8.77; Mo -6.24 -1.26 -6.54; Mo -2.59 0.02 -8.78; Mo -0.77 2.59 -8.77; Mo 1.05 -2.55 -8.77; Mo 2.88 0.02 -8.77; Mo -5.33 -3.84 -6.54; Ti 5.02 -3.22 7.12; Mo -1.68 -2.55 -8.78; Mo 6.50 1.31 -6.54; Mo 1.97 2.60 -8.77; Mo 5.59 -3.83 -6.54; Mo -0.30 0.26 9.41; Ti 5.98 1.81 7.11; Mo 0.61 -2.29 9.38; Mo 2.42 0.33 9.38; Mo -3.50 2.59 -8.79; Ti -5.76 -3.53 7.12; Ti -6.71 -0.87 7.11; Mo -3.01 0.23 9.37; Mo 3.79 -2.55 -8.77; Mo -1.21 2.80 9.42; Mo -2.11 -2.36 9.39; Mo 1.52 2.88 9.37; Mo -4.41 -2.55 -8.79; Mo 3.34 -2.21 9.40; Mo -5.32 0.03 -8.79; Mo 4.70 2.60 -8.77; Mo 5.61 0.03 -8.78; Mo -3.92 2.83 9.36; Mo 5.15 0.40 9.37; Mo 4.25 2.96 9.40; Mo -4.83 -2.29 9.35; Mo -5.75 0.32 9.35; Mo -6.22 2.60 -8.79; Mo 1.07 1.29 -10.96; Mo -0.75 -1.29 -10.99; Mo -1.67 1.29 -11.00; Mo 1.97 -1.26 -10.96; Mo 6.51 -2.54 -8.78; Mo 6.06 -2.19 9.36; Mo -3.49 -1.28 -11.02; Mo 0.17 -3.86 -10.97; Mo 3.78 1.34 -10.98; Mo -6.66 2.92 9.35; Mo -4.40 1.30 -11.03; Mo -2.58 -3.85 -11.01; Mo 2.88 -3.82 -10.96; Mo 4.70 -1.24 -11.00; Mo -6.21 -1.25 -11.03; Mo -5.31 -3.83 -11.03; Mo 6.52 1.33 -11.02; Mo 5.61 -3.81 -11.01"}, "notes_on_the_results": {"doubts": ["A form that counts at the interface moves three or more of the host's atoms by over 0.6 Å in this narrow cell, so its energy may depend on the coverage. "]}, "run_times": ["relaxations with the learned potential PET-MAD, which propose the guest's sites, 3 runs (128 to 146 atoms): 79 to 245 s each on 16 vCPUs (AMD EPYC, Intel Xeon).", "r²SCAN relaxation, 13 runs (128 to 147 atoms): 177 to 1,314 s each on 8 vCPUs (AMD EPYC, Intel Xeon).", "r²SCAN single point, with a search for lower electronic states, in the DFT code, 9 runs (128 to 147 atoms): 340 to 4,397 s each on 16 vCPUs (AMD EPYC, Intel Xeon).", "r²SCAN single point, with a search for lower electronic states, in the DFT code, 4 runs (128 to 147 atoms): 45 to 65 s each on one H100.", "PBEsol stresses of the perfect crystal, for its lattice, in the DFT code (1 atoms): 5 s on 16 vCPUs (AMD EPYC).", "PBEsol single point, with a search for lower electronic states, in the DFT code, 2 runs (128 atoms): 23 to 25 s each on one H200.", "RPBE stresses of the perfect crystal, for its lattice, in the DFT code (1 atoms): 4 s on 16 vCPUs (AMD EPYC).", "RPBE single point, with a search for lower electronic states, in the DFT code, 5 runs (128 to 147 atoms): 21 to 26 s each on one H100.", "RPBE single point, with a search for lower electronic states, in the DFT code (128 atoms): 15 s on one H200.", "PBEsol single point, with a search for lower electronic states, in the DFT code, 2 runs (146 to 147 atoms): 635 to 673 s each on 16 vCPUs (AMD EPYC, Intel Xeon).", "RPBE single point, with a search for lower electronic states, in the DFT code, 2 runs (146 to 147 atoms): 841 to 2,114 s each on 16 vCPUs (Intel Xeon).", "r²SCAN relaxation (146 atoms): 26 s on one H200.", "r²SCAN relaxation, 4 runs (145 to 147 atoms): 828 to 1,648 s each on 16 vCPUs (AMD EPYC, Intel Xeon).", "r²SCAN relaxation, 3 runs (146 to 147 atoms): 30 to 39 s each on one H100.", "r²SCAN single point, with a search for lower electronic states, in the DFT code (146 atoms): 49 s on one H200.", "PBEsol single point, with a search for lower electronic states, in the DFT code, 4 runs (146 to 147 atoms): 38 to 87 s each on one H100."]}